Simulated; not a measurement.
{"formula": "CuAsSe2", "space_group": "Pnma", "property": "Bader charges", "method": {"name": "r²SCAN+rVV10, with Bader's analysis of the density", "program": "our DFT code", "known_error": "In our tests on over 100 crystals, our DFT code's and VASP's mean charges of an element differed by 0.01 e in the median, and by about 0.3 e at most, in perchlorates, where our DFT code's match a calculation with all the electrons."}, "notes": ["Sites are numbered by element in the order of the structure's list, and are given only where an element's atoms differ by 0.05 e or more.", "A Bader charge is not an oxidation state: in a salt it's usually smaller, and in an alloy it also counts how the atoms share the space.", "Our own script averages the atoms' charges, and gives any maximum of the density on a bond between two like atoms of a non-metal or metalloid to those atoms.", "The remaining notes are on the crystal's structure and ground state.", "r²SCAN+rVV10 puts Cu's and Ag's filled d levels too high, so such a compound's gap is typically 0.6 to 1.1 eV too narrow, and can close."], "values": {"mean_charges_e": {"Cu": 0.43, "As": 0.55, "Se": -0.49}, "charges_of_unlike_sites_e": {"Se1": -0.53, "Se2": -0.45}, "mean_basin_volumes_Å3": {"Cu": 14.4, "As": 20.9, "Se": 25.8}}, "structure": {"cell": {"a": 6.182, "b": 3.814, "c": 14.755}, "sites": [["Cu", "4c", 0.2391, 0.25, 0.173], ["As", "4c", 0.2504, 0.25, 0.9332], ["Se", "4c", 0.1338, 0.25, 0.5927], ["Se", "4c", 0.3565, 0.25, 0.3269]], "relaxed_in": "r²SCAN+rVV10", "starting_structure": "a calculated one from the Open Quantum Materials Database"}, "ground_state": {"method": "r²SCAN+rVV10", "program": "our DFT code", "energy_above_hull_meV_per_atom": 23, "magnetic_order": "none"}, "run_times": {"this_property": ["Our DFT code, r²SCAN+rVV10 single point with Bader charges (16 atoms, 112 k-points): 55 s on 4 vCPUs (AMD EPYC)."]}}